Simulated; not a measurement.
{"formula": "LaMgCuP2", "space_group": "P3m1", "property": "Pockels effect", "method": {"name": "r²SCAN perturbation theory for χ⁽²⁾, the Raman tensors, the Born charges and the vibrations at Γ, in a clamped cell at 0 K and at low optical frequency", "program": "The DFT code, with our own scripts for combining those by Veithen, Gonze and Ghosez's formula", "known_error": "In our tests on three crystals whose gaps in r²SCAN are under 1.5 eV, CdSe's r was 0.9 times the measured one, GaAs's 1.4 times, and CuCl's had the wrong sign."}, "notes": ["r is in Voigt's notation, with x along a and z along c. Symmetry gives the entries that aren't listed, and all change sign in the inverted crystal.", "Each largest value is over all polarisations of the light and directions of the field. The field's sense, which isn't given, is the one that makes r positive, and its parts' signs follow that.", "A field E changes the refractive index n by −n³rE/2.", "Copper's filled 3d levels lie too high in r²SCAN, which often makes the gap far too narrow, so the electrons' response may be several times too large."], "values": {"largest_r_pm_per_V": 1.85, "largest_n3r_pm_per_V": 77.0, "largest_n3r_over_the_permittivity_along_the_field_pm_per_V": 3.83, "of_the_largest_r": {"light_polarised": "at θ = 58° from z and φ = 30° from x", "field": "at θ = 52° from z and φ = 30° from x", "electrons_part_pm_per_V": -0.7, "ions_part_pm_per_V": 2.55, "clamped_permittivity_along_the_field": 20.2, "vibrations_that_give_most": [{"frequency_cm-1": 199, "part_pm_per_V": 1.03, "kinetic_energy": "54% on P and 40% on La"}, {"frequency_cm-1": 127, "part_pm_per_V": 0.93, "kinetic_energy": "41% on Mg, 41% on P and 17% on La"}, {"frequency_cm-1": 226, "part_pm_per_V": 0.71, "kinetic_energy": "87% on P"}]}, "r_pm_per_V": {"r13": -1.22, "r51": -1.02, "r33": -0.89, "r22": 0.76}, "electrons_parts_pm_per_V": {"r13": 0.61, "r51": 0.6, "r33": 0.31, "r22": 0.08}, "ions_parts_pm_per_V": {"r13": -1.84, "r51": -1.62, "r33": -1.2, "r22": 0.68}, "refractive_indices_for_light_polarised": {"across c": 3.457, "along c": 3.493}}, "structure": {"cell": {"a": 4.147, "c": 6.924}, "sites": [["La", "1a", 0, 0, 0], ["Mg", "1b", "1/3", "2/3", 0.4027], ["Cu", "1c", "2/3", "1/3", 0.6588], ["P", "1b", "1/3", "2/3", 0.7597], ["P", "1c", "2/3", "1/3", 0.2787]], "relaxed_in": "r²SCAN", "starting_structure": "a guess, made by putting other elements into another crystal's structure, and relaxing or resizing it with learned potentials"}, "ground_state": {"method": "r²SCAN", "program": "dft", "energy_above_hull_meV_per_atom": 0, "magnetic_order": "none"}, "notes_on_the_results": {"notes": ["The electrons' response keeps r²SCAN's own gap, which is about 0.7 eV on its k-mesh, though a mesh can miss the band edges. The cell is clamped, as above its acoustic resonances, so the part that a piezoelectric strain adds is left out.", "The product n³r is largest for about the same light and field as r.", "The ratio of n³r to the clamped permittivity along the field is largest for about the same light and field as r.", "The remaining notes are on the crystal's structure and ground state.", "At its size, the gap in r²SCAN is typically 20 to 40% too narrow, by our tests, and can be under half the real one."]}, "run_times": {"this_property": ["r²SCAN DFPT Raman tensors and χ⁽²⁾ with their ground state (5 atoms, 144 k-points, 1,352-point k-mesh for the density and further k-points of its own for the field's response): 3.2 min on 16 vCPUs (Intel Xeon).", "r²SCAN DFPT Γ-point phonons, permittivity and Born charges with their ground state (5 atoms, 288 k-points, further k-points of its own for the field's response): 18 s on 16 vCPUs (AMD EPYC).", "Together these used 56 vCPU-minutes."]}}